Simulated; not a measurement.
{"formula": "Fe6Ge2N", "space_group": "P4/mmm", "property": "optical response and colour of a metal", "method": {"name": "r²SCAN", "program": "dft", "known_error": "In our tests on 21 metals, its reflectance near 633 nm missed the measured one by 4 percentage points in the median, but by 19 to 28 in copper, TiN and AuAl₂, and in an earlier test by 38 in VN."}, "notes": ["The spectrum is that of independent particles, without local fields or spin–orbit coupling. The free electrons' damping isn't calculated, but taken as 0.1 eV. The transitions between bands are smeared by 0.1 eV, and their lifetimes, which would smooth peaks and dips, are left out.", "A reflectance is a flat surface's at normal incidence, and the colour is that of its mirror reflection in daylight. They and ε are means over polarisations. The film is free-standing and has that mean ε, and the sunlight is AM1.5G. The sphere is far smaller than the wavelength, and a value for a range is a mean over photon energy.", "These are the figures of the magnetic order that is given, and can change much with that order. The plasma energy and colour can be far off if the moments are false.", "The lowest plasmon is taken as the first energy at which ε₁ rises through zero with an ε₂ under 2, or under 5 if that zero is sharp. The strongest peak of energy loss can lie far higher. Over 8 eV ε₁ often grazes zero, so the plasmon can be many eV wide, and another zero could have counted. Its energy hasn't been tested against measurement.", "The remaining notes are on the crystal's structure and ground state.", "r²SCAN can give a metal moments that are too large, or that the real one lacks, and can choose the wrong order."], "caution": "The crystal's structure or ground state is in some doubt; see the notes after the results.", "structure": {"cell": {"a": 3.824, "c": 7.221}, "sites": [["Fe", "2e", 0, 0.5, 0.5], ["Fe", "2f", 0, 0.5, 0], ["Fe", "2g", 0, 0, 0.2744], ["Ge", "2h", 0.5, 0.5, 0.2627], ["N", "1a", 0, 0, 0]], "relaxed_in": "r²SCAN", "starting_structure": "a calculated one from the Alexandria database"}, "values": {"unscreened_plasma_energy_of_free_electrons_eV": 2.69, "least_unscreened_plasma_energy_over_polarisations_eV": 2.23, "polarisation_of_plasmon_and_onset": "across c", "lowest_plasmon_eV": 17.79, "interband_onset_eV": null, "reflectance_percent": {"450 nm": 54, "550 nm": 54, "633 nm": 58, "650 nm": 58}, "permittivity_at_633_nm": {"ε1": -1.7, "ε2": 24}, "interband_ε2": {"0.5 eV": 56, "0.75 eV": 51, "1 eV": 36, "1.25 eV": 34, "1.5 eV": 32, "2 eV": 23, "3 eV": 14, "5 eV": 8.8}, "plasmonic_quality_−ε1/ε2_at_633_nm": 0.07, "colour_CIELAB": {"L*": 79, "a*": 2, "b*": 1, "C*": 2}, "sunlight_absorbed_by_an_opaque_piece_percent": 42, "daylight_through_a_10_nm_film_percent": 22, "width_of_hyperbolic_range_eV": 0.0, "absorption_of_a_small_sphere_in_water_um2_per_um3": {"400 to 700 nm": 14, "700 to 1350 nm": 4.1}, "mean_interband_ε2_from_800_to_2500_nm": 41}, "ground_state": {"method": "r²SCAN", "program": "dft", "energy_above_hull_meV_per_atom": 87, "magnetic_order": "ferrimagnetic", "kind_of_order_is_decided_in_this_method": false}, "notes_on_the_results": {"notes": ["The free electrons' plasma energy is 2.69 eV (2.9 across c and 2.2 along c). The plasmon is given for light polarised across c, where the crystal conducts best. That polarisation's ε₁ first rises through zero at 0.47 eV, but with an ε₂ of 69 that is too damped to count as a plasmon. The lowest zero that is sharp, or has little loss, is the plasmon at 17.79 eV.", "For light polarised across c, the ε₂ of the transitions between bands is already over 1 at 0.3 eV, the lowest energy that is looked at, so no onset is given. A clear window, in which it stays under 1 just above the plasmon, is looked for only where the plasmon lies under 5 eV.", "At 633 nm, by axis, ε is 0.18 + 24i across c and −5.4 + 25i along c. Depending on the polarisation, it reflects 56% across c and 61% along c, a contrast of 5 points.", "The absorption of a small sphere of it in water has no strong, clear peak between 0.5 and 5 eV, but rises to 53 μm² per μm³ by 5 eV. The sphere's plasmon needs ε₁ near −3.5 and a small ε₂.", "From 3.77 eV to 4.61 eV, ε₁ is negative for one polarisation and positive for another, and that is the widest of several such stretches. But to count as hyperbolic it has to be larger in size than ε₂ in both, and no such range is 0.05 eV wide. Within that stretch it comes nearest at 4.25 eV, where ε is −1.3 + 9.8i across c and 1.4 + 10i along c.", "The remaining notes are on the crystal's structure and ground state.", "The magnetic order is undecided, since the lowest states are too close to rank with confidence."]}, "run_times": {"this_property": ["r²SCAN single point with independent-particle optics (9 atoms, 968 k-points, 484-point k-mesh for the optics, 133 bands, k·p interpolation between the k-points, spin-polarised): 2.7 min on 4 vCPUs (AMD EPYC)."]}}